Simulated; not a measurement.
{"material": "Zr₂Ni on BP(110)", "family": "metallic compounds on III–V and II–VI semiconductors", "design": {"semiconductor": "BP", "face": "(110)", "contact": "Zr2Ni"}, "name": "Zr₂Ni on BP(110)", "semiconductor": "BP", "semiconductor_face": "(110)", "contact": "Zr2Ni", "contact_structure": "relaxed from COD 1539772", "contact_space_group": "I4/mcm", "spin": "none, so any magnetic order is left out", "terminating_element": null, "segregated_element": null, "method": "Periodic cells of alternating semiconductor and contact, each with two interfaces and its own orientation of the contact, which takes the strain. The learned potential PET-MAD chose each cell's endings and arrangement. Our DFT code then relaxed all but the semiconductor's middle in r²SCAN (PAW, 480 eV). A barrier joins r²SCAN's Fermi level to the bulk's HSE06 band edges through the electrostatic potential in that middle, with spin–orbit coupling in the valence edge. It and the interface energy are means of the cell's two interfaces. The interface energy is against the bulk semiconductor and the strained contact, whose strain energy is the learned potential's, at the chemical potentials given, which are in the middle of any range that is left free, and against the pure element for any added atoms. That with no reservoir has each cell at the potentials that favour it least, of those that the two crystals allow. A relaxation has settled once its forces are under 0.12 eV/Å and the next step promises under 0.03 eV, or once they are under 0.35 eV/Å and two steps have gained under 0.03 eV.", "check_against_measurements": {"summary": "This method failed its comparison with measurements on such contacts. Against 47 published barriers of cleanly laid contacts on III–V crystals, nearly all pure metals and two on an antimony-covered face, it was 0.30 eV off (root mean square), and 0.19 eV too low on average. The difference between two contacts on one crystal was 0.22 eV off, which is worse than the 0.17 eV of predicting none, though the difference between two semiconductors under one metal did beat that. These compounds, the ordered alloys and interface energies are unchecked. So these values are this method's, and aren't known to be a real contact's.", "properties": {}}, "notes": ["every interface is clean and at 0 K; the search lets the outer 3 to 4 Å of each crystal mix, which for a reactive metal can take up most or all of the contact, as that may be only 11 Å thick", "the search is short and can miss the lowest arrangement, and the barriers have no image lowering or band bending", "the k-mesh is shifted to leave out the zone's centre, so states at a band's very edge aren't sampled; a negative barrier means that the Fermi level lies in the band, and its size is rough", "VASP supplied the band edges' small steps from the k-mesh to the true extrema, and the spin–orbit shift"], "caution": "Some of these results are doubtful; see the notes after them.", "electron_barrier_eV": 1.16, "hole_barrier_eV": 0.78, "hse06_band_gap_eV": 1.95, "interface_energy_J_per_m2": 0.05, "interface_energy_with_no_reservoir_J_per_m2": 0.45, "values_are": "means over the cells", "cells_without_a_result": 0, "barrier_standard_error_eV": 0.08, "barrier_standard_error_is": "from the difference between a cell's two interfaces", "chemical_potentials_against_the_elements_eV": {"B": -0.48, "P": -0.48, "Zr": -0.23, "Ni": -0.47}, "cells": [{"contact_face": "(110)", "contact_strains_percent": [6.6, -5.4], "area_angstrom2": 72.6, "formula": "B60Ni18P66Zr45", "electron_barrier_eV": 1.07, "hole_barrier_eV": 0.88, "interface_energy_J_per_m2": -0.04, "rough_electron_barriers_at_the_semiconductors_upper_and_lower_faces_from_the_field_in_its_middle_eV": [0.94, 1.2], "k_mesh": [6, 2, 1], "largest_force_eV_per_angstrom": 0.088, "relaxation_settled": true, "thickest_mixed_layer_angstrom": 3.8, "contact_atoms": 63, "contact_atoms_over_3.6_angstrom_from_the_semiconductors": 38, "structure_from_the_learned_potential": {"lattice_angstrom": [[3.205, 4.532, 0.0], [-9.614, 9.064, 0.0], [5.339, -2.628, 36.963]], "species": ["Zr", "Zr", "Zr", "Zr", "Zr", "Zr", "Zr", "Zr", "Zr", "P", "B", "B", "Zr", "Zr", "Zr", "P", "B", "P", "P", "P", "B", "P", "P", "B", "P", "B", "B", "B", "B", "P", "P", "P", "B", "P", "P", "B", "P", "P", "B", "B", "P", "B", "B", "P", "B", "P", "B", "P", "B", "P", "B", "P", "B", "P", "B", "P", "B", "P", "B", "P", "B", "P", "B", "P", "B", "P", "B", "P", "B", "P", "B", "P", "B", "P", "B", "P", "B", "P", "B", "P", "B", "P", "B", "P", "B", "P", "B", "P", "B", "P", "B", "P", "B", "P", "B", "P", "B", "P", "B", "P", "B", "P", "B", "P", "B", "P", "B", "P", "B", "P", "B", "P", "B", "P", "B", "P", "B", "P", "B", "P", "B", "P", "B", "P", "P", "B", "B", "P", "B", "B", "P", "P", "Zr", "P", "P", "P", "B", "P", "Zr", "Zr", "Zr", "Zr", "Zr", "Ni", "Zr", "Zr", "Zr", "Ni", "Ni", "P", "Ni", "Ni", "Ni", "Zr", "Zr", "Zr", "Zr", "Zr", "Zr", "Zr", "Zr", "Zr", "Zr", "Zr", "Zr", "Ni", "Ni", "Ni", "Ni", "Ni", "Ni", "Zr", "Zr", "Zr", "Zr", "Zr", "Zr", "Zr", "Zr", "Zr", "Zr", "Zr", "Zr", "Ni", "Ni", "Ni", "Ni", "Ni", "Ni"], "cartesian_positions_angstrom": [[-5.753, 12.831, -14.509], [-1.626, 3.832, -14.574], [-3.828, 8.382, -14.387], [1.114, 2.436, -13.385], [-1.459, 6.749, -13.296], [1.459, 5.511, -13.262], [-4.233, 5.27, -13.172], [-6.247, 9.789, -12.818], [-6.626, 6.821, -12.606], [-2.76, 3.435, -12.125], [-0.141, 1.504, -11.55], [-0.016, 6.163, -11.431], [-6.067, 12.817, -11.345], [-3.665, 8.205, -11.282], [-0.401, 3.83, -11.215], [-8.035, 10.674, -10.762], [-6.216, 8.746, -10.641], [-4.825, 5.644, -10.561], [-4.945, 10.3, -10.539], [-1.774, 6.141, -10.567], [-3.062, 4.593, -10.495], [1.59, 5.58, -10.414], [-6.408, 7.893, -8.905], [-4.812, 6.745, -8.842], [-3.168, 3.456, -8.842], [-4.828, 11.314, -8.814], [-7.994, 11.357, -8.82], [-1.589, 6.906, -8.767], [-1.604, 2.264, -8.757], [-6.396, 12.47, -8.763], [-3.227, 7.937, -8.742], [0.005, 3.379, -8.721], [-6.403, 9.038, -7.262], [-7.994, 10.173, -7.256], [-4.811, 5.646, -7.223], [-3.177, 4.564, -7.227], [-1.576, 5.693, -7.22], [-4.815, 10.185, -7.218], [0.006, 0.016, -7.198], [-3.226, 9.075, -7.185], [1.598, 5.655, -7.182], [-0.0, 4.541, -7.17], [-4.815, 11.327, -5.617], [-6.409, 7.923, -5.631], [-1.596, 6.812, -5.611], [-3.195, 3.413, -5.619], [-4.806, 6.792, -5.621], [-3.208, 7.931, -5.598], [1.611, 2.258, -5.632], [-6.408, 12.466, -5.606], [-1.601, 2.271, -5.6], [0.004, 3.392, -5.593], [-6.409, 9.064, -4.006], [-4.807, 10.197, -4.006], [-3.205, 4.532, -4.006], [-1.602, 5.665, -4.006], [-3.205, 9.064, -4.006], [-4.807, 5.665, -4.006], [0.0, 0.0, -4.006], [-8.012, 10.197, -4.006], [0.0, 4.532, -4.006], [1.602, 5.665, -4.006], [-4.807, 11.33, -2.403], [-6.409, 7.931, -2.403], [-1.602, 6.798, -2.403], [-3.205, 3.399, -2.403], [-4.807, 6.798, -2.403], [-3.205, 7.931, -2.403], [1.602, 2.266, -2.403], [-6.409, 12.463, -2.403], [-1.602, 2.266, -2.403], [0.0, 3.399, -2.403], [-6.409, 9.064, -0.801], [-4.807, 10.197, -0.801], [-3.205, 4.532, -0.801], [-1.602, 5.665, -0.801], [-3.205, 9.064, -0.801], [-4.807, 5.665, -0.801], [0.0, 0.0, -0.801], [-8.012, 10.197, -0.801], [0.0, 4.532, -0.801], [1.602, 5.665, -0.801], [-4.807, 11.33, 0.801], [-6.409, 7.931, 0.801], [-1.602, 6.798, 0.801], [-3.205, 3.399, 0.801], [-4.807, 6.798, 0.801], [-3.205, 7.931, 0.801], [1.602, 2.266, 0.801], [-6.409, 12.463, 0.801], [-1.602, 2.266, 0.801], [0.0, 3.399, 0.801], [-6.409, 9.064, 2.403], [-4.807, 10.197, 2.403], [-3.205, 4.532, 2.403], [-1.602, 5.665, 2.403], [-3.205, 9.064, 2.403], [-4.807, 5.665, 2.403], [0.0, 0.0, 2.403], [-8.012, 10.197, 2.403], [0.0, 4.532, 2.403], [1.602, 5.665, 2.403], [-4.807, 11.33, 4.006], [-6.409, 7.931, 4.006], [-1.602, 6.798, 4.006], [-3.205, 3.399, 4.006], [-4.807, 6.798, 4.006], [-3.205, 7.931, 4.006], [1.602, 2.266, 4.006], [-6.409, 12.463, 4.006], [-1.602, 2.266, 4.006], [0.0, 3.399, 4.006], [-6.412, 9.07, 5.59], [-4.83, 10.207, 5.628], [-3.227, 4.521, 5.614], [-1.614, 5.635, 5.589], [-3.234, 9.054, 5.616], [-4.833, 5.634, 5.616], [0.023, 0.003, 5.634], [-7.984, 10.181, 5.593], [0.013, 4.578, 5.574], [1.629, 5.673, 5.608], [-1.563, 2.431, 7.075], [0.034, 3.34, 7.085], [-3.225, 7.843, 7.162], [-7.99, 11.322, 7.159], [-4.912, 6.785, 7.178], [-6.43, 8.0, 7.198], [-1.606, 6.727, 7.18], [-4.784, 11.355, 7.246], [-6.442, 12.522, 7.326], [-3.243, 3.452, 7.317], [0.536, 5.471, 8.341], [-8.25, 10.377, 8.881], [-4.588, 10.208, 8.912], [-5.327, 5.903, 8.935], [-0.23, 0.223, 8.98], [-1.862, 5.753, 8.98], [-0.774, 2.88, 9.645], [-3.542, 7.614, 9.72], [-6.431, 8.574, 9.813], [-3.718, 4.187, 9.902], [-6.299, 11.684, 10.196], [1.607, 4.71, 10.55], [-3.288, 10.308, 11.347], [-0.983, 5.844, 11.412], [-8.696, 10.039, 11.521], [-4.882, 7.993, 12.129], [-2.151, 8.09, 12.145], [0.246, 3.536, 12.188], [-2.608, 3.56, 12.155], [-7.623, 7.848, 12.272], [-7.041, 12.455, 12.454], [-3.715, 5.797, 12.954], [-5.986, 10.124, 13.078], [1.634, 5.851, 13.102], [-1.206, 4.37, 14.518], [-8.819, 8.675, 14.657], [-3.446, 8.735, 14.527], [1.204, 2.635, 14.645], [-6.186, 7.183, 14.567], [-0.797, 7.367, 14.504], [1.575, 5.781, 16.104], [-5.906, 10.2, 16.15], [-3.704, 5.76, 16.063], [-0.031, 3.49, 16.916], [-7.493, 7.962, 16.904], [-2.108, 8.014, 16.849], [-2.648, 3.524, 16.894], [-6.995, 12.501, 16.942], [-4.796, 7.979, 16.904], [-1.053, 5.762, 17.727], [-8.604, 10.244, 17.736], [-3.185, 10.248, 17.662], [-3.902, 4.239, 19.23], [1.328, 4.206, 19.245], [-6.112, 8.751, 19.212], [-1.435, 2.707, 19.262], [-5.68, 11.755, 19.215], [-3.463, 7.262, 19.211], [-1.043, 5.702, 20.823], [-8.664, 10.244, 20.757], [-3.118, 10.311, 20.704], [-2.66, 3.445, 21.676], [-7.074, 12.471, 21.516], [-4.708, 8.058, 21.442], [-2.014, 7.968, 21.529], [-0.114, 3.454, 21.666], [-7.514, 7.974, 21.5]]}, "structure_relaxed_in_r2scan": {"lattice_angstrom": [[3.205, 4.532, 0.0], [-9.614, 9.064, 0.0], [5.352, -2.629, 36.911]], "species": ["Zr", "Zr", "Zr", "Zr", "Zr", "Zr", "Zr", "Zr", "Zr", "P", "B", "B", "Zr", "Zr", "Zr", "P", "B", "P", "P", "P", "B", "P", "P", "B", "P", "B", "B", "B", "B", "P", "P", "P", "B", "P", "P", "B", "P", "P", "B", "B", "P", "B", "B", "P", "B", "P", "B", "P", "B", "P", "B", "P", "B", "P", "B", "P", "B", "P", "B", "P", "B", "P", "B", "P", "B", "P", "B", "P", "B", "P", "B", "P", "B", "P", "B", "P", "B", "P", "B", "P", "B", "P", "B", "P", "B", "P", "B", "P", "B", "P", "B", "P", "B", "P", "B", "P", "B", "P", "B", "P", "B", "P", "B", "P", "B", "P", "B", "P", "B", "P", "B", "P", "B", "P", "B", "P", "B", "P", "B", "P", "B", "P", "B", "P", "P", "B", "B", "P", "B", "B", "P", "P", "Zr", "P", "P", "P", "B", "P", "Zr", "Zr", "Zr", "Zr", "Zr", "Ni", "Zr", "Zr", "Zr", "Ni", "Ni", "P", "Ni", "Ni", "Ni", "Zr", "Zr", "Zr", "Zr", "Zr", "Zr", "Zr", "Zr", "Zr", "Zr", "Zr", "Zr", "Ni", "Ni", "Ni", "Ni", "Ni", "Ni", "Zr", "Zr", "Zr", "Zr", "Zr", "Zr", "Zr", "Zr", "Zr", "Zr", "Zr", "Zr", "Ni", "Ni", "Ni", "Ni", "Ni", "Ni"], "cartesian_positions_angstrom": [[-5.715, 12.84, -14.467], [-1.587, 3.863, -14.544], [-3.749, 8.419, -14.335], [1.214, 2.423, -13.31], [-1.423, 6.778, -13.269], [1.503, 5.482, -13.277], [-4.172, 5.336, -13.135], [-6.167, 9.795, -12.841], [-6.587, 6.849, -12.627], [-2.722, 3.475, -12.089], [-0.084, 1.525, -11.521], [0.01, 6.216, -11.425], [-6.073, 12.815, -11.339], [-3.593, 8.245, -11.3], [-0.334, 3.907, -11.235], [-7.942, 10.59, -10.718], [-6.379, 8.856, -10.588], [-4.844, 5.659, -10.548], [-4.924, 10.306, -10.499], [-1.757, 6.182, -10.565], [-3.044, 4.639, -10.484], [1.612, 5.644, -10.405], [-6.427, 7.906, -8.867], [-4.822, 6.763, -8.835], [-3.156, 3.478, -8.832], [-4.834, 11.317, -8.773], [-7.982, 11.345, -8.811], [-1.59, 6.924, -8.766], [-1.598, 2.261, -8.756], [-6.399, 12.472, -8.752], [-3.234, 7.944, -8.744], [0.018, 3.374, -8.736], [-6.41, 9.038, -7.232], [-7.998, 10.176, -7.237], [-4.824, 5.657, -7.218], [-3.181, 4.575, -7.218], [-1.571, 5.699, -7.221], [-4.816, 10.181, -7.195], [0.003, 0.022, -7.185], [-3.227, 9.072, -7.173], [1.591, 5.659, -7.178], [0.001, 4.534, -7.172], [-4.82, 11.327, -5.606], [-6.415, 7.92, -5.617], [-1.591, 6.813, -5.608], [-3.193, 3.418, -5.616], [-4.811, 6.794, -5.612], [-3.207, 7.926, -5.601], [1.605, 2.26, -5.623], [-6.412, 12.466, -5.604], [-1.604, 2.271, -5.597], [0.001, 3.394, -5.596], [-6.409, 9.064, -4.006], [-4.807, 10.197, -4.006], [-3.205, 4.532, -4.006], [-1.602, 5.665, -4.006], [-3.205, 9.064, -4.006], [-4.807, 5.665, -4.006], [0.0, 0.0, -4.006], [-8.012, 10.197, -4.006], [0.0, 4.532, -4.006], [1.602, 5.665, -4.006], [-4.807, 11.33, -2.403], [-6.409, 7.931, -2.403], [-1.602, 6.798, -2.403], [-3.205, 3.399, -2.403], [-4.807, 6.798, -2.403], [-3.205, 7.931, -2.403], [1.602, 2.266, -2.403], [-6.409, 12.463, -2.403], [-1.602, 2.266, -2.403], [0.0, 3.399, -2.403], [-6.409, 9.064, -0.801], [-4.807, 10.197, -0.801], [-3.205, 4.532, -0.801], [-1.602, 5.665, -0.801], [-3.205, 9.064, -0.801], [-4.807, 5.665, -0.801], [0.0, 0.0, -0.801], [-8.012, 10.197, -0.801], [0.0, 4.532, -0.801], [1.602, 5.665, -0.801], [-4.807, 11.33, 0.801], [-6.409, 7.931, 0.801], [-1.602, 6.798, 0.801], [-3.205, 3.399, 0.801], [-4.807, 6.798, 0.801], [-3.205, 7.931, 0.801], [1.602, 2.266, 0.801], [-6.409, 12.463, 0.801], [-1.602, 2.266, 0.801], [0.0, 3.399, 0.801], [-6.409, 9.064, 2.403], [-4.807, 10.197, 2.403], [-3.205, 4.532, 2.403], [-1.602, 5.665, 2.403], [-3.205, 9.064, 2.403], [-4.807, 5.665, 2.403], [0.0, 0.0, 2.403], [-8.012, 10.197, 2.403], [0.0, 4.532, 2.403], [1.602, 5.665, 2.403], [-4.807, 11.33, 4.006], [-6.409, 7.931, 4.006], [-1.602, 6.798, 4.006], [-3.205, 3.399, 4.006], [-4.807, 6.798, 4.006], [-3.205, 7.931, 4.006], [1.602, 2.266, 4.006], [-6.409, 12.463, 4.006], [-1.602, 2.266, 4.006], [0.0, 3.399, 4.006], [-6.405, 9.074, 5.58], [-4.823, 10.211, 5.619], [-3.225, 4.527, 5.597], [-1.602, 5.636, 5.592], [-3.224, 9.057, 5.606], [-4.826, 5.642, 5.6], [0.02, 0.001, 5.641], [-7.982, 10.183, 5.601], [0.033, 4.568, 5.571], [1.641, 5.688, 5.614], [-1.553, 2.432, 7.11], [0.054, 3.346, 7.095], [-3.205, 7.861, 7.169], [-7.988, 11.309, 7.189], [-4.892, 6.79, 7.16], [-6.416, 7.987, 7.18], [-1.59, 6.753, 7.167], [-4.778, 11.354, 7.239], [-6.446, 12.513, 7.331], [-3.22, 3.464, 7.273], [0.52, 5.505, 8.401], [-8.196, 10.304, 8.908], [-4.544, 10.245, 8.894], [-5.272, 5.859, 8.888], [-0.214, 0.187, 9.028], [-1.854, 5.841, 9.025], [-0.666, 2.84, 9.697], [-3.537, 7.653, 9.756], [-6.355, 8.577, 9.795], [-3.651, 4.167, 9.885], [-6.255, 11.652, 10.208], [1.595, 4.733, 10.551], [-3.19, 10.367, 11.27], [-0.905, 5.827, 11.43], [-8.643, 10.004, 11.578], [-4.817, 8.046, 12.068], [-2.079, 8.17, 12.164], [0.376, 3.556, 12.213], [-2.587, 3.606, 12.086], [-7.56, 7.815, 12.324], [-6.97, 12.469, 12.459], [-3.637, 5.869, 12.991], [-5.927, 10.084, 13.124], [1.717, 5.956, 13.086], [-1.068, 4.424, 14.49], [-8.714, 8.641, 14.653], [-3.386, 8.741, 14.539], [1.269, 2.598, 14.67], [-6.097, 7.162, 14.608], [-0.749, 7.414, 14.48], [1.645, 5.811, 16.049], [-5.839, 10.198, 16.162], [-3.622, 5.775, 16.031], [0.014, 3.517, 16.873], [-7.424, 7.953, 16.882], [-2.05, 8.028, 16.811], [-2.581, 3.55, 16.89], [-6.942, 12.517, 16.946], [-4.734, 7.976, 16.952], [-0.993, 5.805, 17.726], [-8.55, 10.259, 17.726], [-3.116, 10.238, 17.716], [-3.842, 4.268, 19.221], [1.39, 4.211, 19.212], [-6.031, 8.764, 19.227], [-1.4, 2.695, 19.231], [-5.654, 11.774, 19.213], [-3.437, 7.273, 19.222], [-0.977, 5.707, 20.752], [-8.6, 10.3, 20.699], [-3.054, 10.306, 20.704], [-2.604, 3.447, 21.69], [-7.025, 12.535, 21.486], [-4.627, 8.077, 21.48], [-1.96, 7.95, 21.52], [-0.055, 3.501, 21.671], [-7.451, 8.018, 21.498]]}}, {"contact_face": "(110)", "contact_strains_percent": [6.2, -5.0], "area_angstrom2": 72.6, "formula": "B59Ni18P63Zr38", "electron_barrier_eV": 1.14, "hole_barrier_eV": 0.81, "interface_energy_J_per_m2": -0.01, "rough_electron_barriers_at_the_semiconductors_upper_and_lower_faces_from_the_field_in_its_middle_eV": [1.36, 0.93], "k_mesh": [6, 2, 1], "largest_force_eV_per_angstrom": 0.113, "relaxation_settled": true, "thickest_mixed_layer_angstrom": 2.4, "contact_atoms": 56, "contact_atoms_over_3.6_angstrom_from_the_semiconductors": 28, "structure_from_the_learned_potential": {"lattice_angstrom": [[3.205, 4.532, 0.0], [-9.614, 9.064, 0.0], [2.119, -4.748, 33.905]], "species": ["Zr", "Zr", "Zr", "Zr", "Zr", "Zr", "Zr", "Zr", "Zr", "Ni", "P", "B", "Ni", "Ni", "Ni", "Ni", "Ni", "Zr", "Zr", "B", "P", "P", "P", "Zr", "Zr", "Zr", "P", "P", "B", "B", "P", "B", "B", "P", "B", "P", "B", "P", "B", "P", "B", "P", "B", "P", "B", "P", "B", "P", "B", "P", "B", "P", "B", "P", "B", "P", "B", "P", "B", "P", "B", "P", "B", "P", "B", "P", "B", "P", "B", "P", "B", "P", "B", "P", "B", "P", "B", "P", "B", "P", "B", "P", "B", "P", "B", "P", "B", "P", "B", "P", "B", "P", "B", "P", "B", "P", "B", "P", "B", "P", "B", "P", "B", "P", "B", "P", "B", "P", "B", "P", "B", "P", "B", "P", "B", "P", "B", "P", "P", "B", "B", "B", "P", "P", "B", "P", "B", "B", "P", "P", "B", "P", "B", "P", "P", "B", "Zr", "P", "B", "B", "P", "P", "Zr", "Zr", "Zr", "Zr", "Zr", "P", "Zr", "Zr", "Zr", "Ni", "Ni", "Ni", "Ni", "Ni", "Ni", "Zr", "Zr", "Zr", "Zr", "Zr", "Zr", "Zr", "Zr", "Zr", "Zr", "Zr", "Zr", "Ni", "Ni", "Ni", "Ni", "Ni", "Ni", "Zr", "Zr", "Zr"], "cartesian_positions_angstrom": [[-6.499, 6.499, -13.373], [0.823, 2.038, -13.255], [-1.279, 6.45, -13.074], [-6.135, 9.502, -13.136], [-3.979, 4.998, -13.067], [1.352, 5.044, -13.022], [-1.635, 3.453, -11.558], [-6.109, 12.281, -11.62], [-3.742, 8.036, -11.588], [-8.137, 9.969, -11.113], [-4.27, 10.581, -11.032], [-6.168, 7.638, -11.03], [-1.04, 7.951, -10.84], [-0.041, 5.616, -10.678], [-5.316, 5.766, -10.657], [1.023, 3.327, -10.48], [-5.985, 9.526, -10.31], [-0.633, 1.221, -9.709], [-2.855, 5.616, -9.512], [-7.694, 10.603, -9.261], [-2.427, 8.325, -9.195], [-0.612, 3.96, -9.101], [-6.924, 12.355, -9.0], [-7.664, 7.849, -9.004], [-0.012, 7.105, -8.599], [-4.819, 7.914, -8.581], [-8.046, 10.075, -7.337], [-4.771, 10.269, -7.298], [3.139, 4.393, -7.289], [-0.082, 4.54, -7.218], [-4.75, 5.71, -7.205], [-3.114, 9.123, -7.239], [-3.187, 4.59, -7.179], [1.588, 5.59, -7.171], [-6.402, 9.058, -7.172], [-1.638, 5.689, -7.085], [-4.787, 11.31, -5.595], [-6.402, 7.941, -5.587], [-1.607, 6.849, -5.557], [-3.194, 3.409, -5.62], [-4.784, 6.835, -5.593], [-3.185, 7.959, -5.628], [1.574, 2.23, -5.659], [-6.422, 12.406, -5.633], [-1.598, 2.251, -5.602], [-0.01, 3.371, -5.647], [-6.409, 9.064, -4.006], [-4.807, 10.197, -4.006], [-3.205, 4.532, -4.006], [-1.602, 5.665, -4.006], [-3.205, 9.064, -4.006], [-4.807, 5.665, -4.006], [0.0, 0.0, -4.006], [-8.012, 10.197, -4.006], [0.0, 4.532, -4.006], [1.602, 5.665, -4.006], [-4.807, 11.33, -2.403], [-6.409, 7.931, -2.403], [-1.602, 6.798, -2.403], [-3.205, 3.399, -2.403], [-4.807, 6.798, -2.403], [-3.205, 7.931, -2.403], [1.602, 2.266, -2.403], [-6.409, 12.463, -2.403], [-1.602, 2.266, -2.403], [0.0, 3.399, -2.403], [-6.409, 9.064, -0.801], [-4.807, 10.197, -0.801], [-3.205, 4.532, -0.801], [-1.602, 5.665, -0.801], [-3.205, 9.064, -0.801], [-4.807, 5.665, -0.801], [0.0, 0.0, -0.801], [-8.012, 10.197, -0.801], [0.0, 4.532, -0.801], [1.602, 5.665, -0.801], [-4.807, 11.33, 0.801], [-6.409, 7.931, 0.801], [-1.602, 6.798, 0.801], [-3.205, 3.399, 0.801], [-4.807, 6.798, 0.801], [-3.205, 7.931, 0.801], [1.602, 2.266, 0.801], [-6.409, 12.463, 0.801], [-1.602, 2.266, 0.801], [0.0, 3.399, 0.801], [-6.409, 9.064, 2.403], [-4.807, 10.197, 2.403], [-3.205, 4.532, 2.403], [-1.602, 5.665, 2.403], [-3.205, 9.064, 2.403], [-4.807, 5.665, 2.403], [0.0, 0.0, 2.403], [-8.012, 10.197, 2.403], [0.0, 4.532, 2.403], [1.602, 5.665, 2.403], [-4.807, 11.33, 4.006], [-6.409, 7.931, 4.006], [-1.602, 6.798, 4.006], [-3.205, 3.399, 4.006], [-4.807, 6.798, 4.006], [-3.205, 7.931, 4.006], [1.602, 2.266, 4.006], [-6.409, 12.463, 4.006], [-1.602, 2.266, 4.006], [0.0, 3.399, 4.006], [-6.407, 9.073, 5.589], [-4.806, 10.198, 5.614], [-3.196, 4.531, 5.634], [-1.599, 5.673, 5.598], [-3.216, 9.058, 5.611], [-4.812, 5.649, 5.618], [0.001, -0.005, 5.627], [-8.016, 10.201, 5.612], [-0.011, 4.535, 5.595], [1.597, 5.658, 5.616], [-1.596, 6.826, 7.173], [-0.022, 3.395, 7.181], [-3.21, 7.891, 7.189], [1.57, 2.294, 7.202], [-4.805, 11.339, 7.219], [-1.609, 2.255, 7.222], [-6.404, 7.936, 7.206], [-6.417, 12.445, 7.24], [-4.799, 6.772, 7.23], [-3.201, 3.404, 7.265], [-6.452, 9.254, 8.604], [-0.052, 4.573, 8.719], [-1.6, 5.747, 8.76], [-8.035, 10.247, 8.809], [-3.225, 8.981, 8.776], [1.601, 5.615, 8.833], [-6.379, 13.553, 8.861], [-4.823, 5.601, 8.871], [-4.753, 10.257, 8.914], [-3.112, 4.502, 8.93], [-5.389, 8.006, 10.148], [-0.401, 3.595, 10.399], [-2.549, 3.656, 10.417], [-1.7, 2.138, 10.45], [-6.172, 12.528, 10.634], [-2.879, 8.09, 10.614], [-1.022, 6.372, 11.299], [-8.499, 10.614, 11.393], [-4.124, 5.115, 11.488], [-4.041, 10.64, 11.546], [1.412, 4.66, 11.929], [-6.146, 9.312, 12.367], [-1.656, 3.29, 12.749], [-3.819, 7.857, 13.083], [-5.949, 12.255, 13.236], [-1.054, 7.841, 13.726], [-5.42, 5.537, 13.812], [-0.042, 5.565, 13.815], [-6.519, 7.712, 13.881], [-7.572, 10.016, 13.938], [1.002, 3.185, 13.936], [-2.683, 5.541, 14.522], [-0.542, 1.042, 14.699], [-4.879, 10.009, 14.767], [-5.11, 7.016, 16.162], [-7.282, 11.569, 16.267], [0.226, 7.115, 16.08], [-2.411, 8.498, 16.091], [-7.755, 8.466, 16.242], [-0.26, 4.032, 16.125], [-4.827, 10.025, 17.742], [-0.548, 1.012, 17.722], [-2.665, 5.53, 17.609], [-5.33, 5.502, 18.446], [-7.498, 10.038, 18.535], [0.043, 5.53, 18.372], [-6.424, 7.81, 18.482], [1.05, 3.269, 18.504], [-1.063, 7.826, 18.395], [-3.763, 7.771, 19.246], [-5.928, 12.312, 19.306], [-1.581, 3.273, 19.24]]}, "structure_relaxed_in_r2scan": {"lattice_angstrom": [[3.205, 4.532, 0.0], [-9.614, 9.064, 0.0], [2.23, -4.555, 33.885]], "species": ["Zr", "Zr", "Zr", "Zr", "Zr", "Zr", "Zr", "Zr", "Zr", "Ni", "P", "B", "Ni", "Ni", "Ni", "Ni", "Ni", "Zr", "Zr", "B", "P", "P", "P", "Zr", "Zr", "Zr", "P", "P", "B", "B", "P", "B", "B", "P", "B", "P", "B", "P", "B", "P", "B", "P", "B", "P", "B", "P", "B", "P", "B", "P", "B", "P", "B", "P", "B", "P", "B", "P", "B", "P", "B", "P", "B", "P", "B", "P", "B", "P", "B", "P", "B", "P", "B", "P", "B", "P", "B", "P", "B", "P", "B", "P", "B", "P", "B", "P", "B", "P", "B", "P", "B", "P", "B", "P", "B", "P", "B", "P", "B", "P", "B", "P", "B", "P", "B", "P", "B", "P", "B", "P", "B", "P", "B", "P", "B", "P", "B", "P", "P", "B", "B", "B", "P", "P", "B", "P", "B", "B", "P", "P", "B", "P", "B", "P", "P", "B", "Zr", "P", "B", "B", "P", "P", "Zr", "Zr", "Zr", "Zr", "Zr", "P", "Zr", "Zr", "Zr", "Ni", "Ni", "Ni", "Ni", "Ni", "Ni", "Zr", "Zr", "Zr", "Zr", "Zr", "Zr", "Zr", "Zr", "Zr", "Zr", "Zr", "Zr", "Ni", "Ni", "Ni", "Ni", "Ni", "Ni", "Zr", "Zr", "Zr"], "cartesian_positions_angstrom": [[-6.432, 6.458, -13.384], [0.934, 2.186, -13.389], [-1.206, 6.465, -13.131], [-6.135, 9.495, -13.162], [-3.924, 4.975, -13.136], [1.459, 5.137, -13.038], [-1.56, 3.51, -11.589], [-5.943, 12.442, -11.678], [-3.684, 7.948, -11.668], [-8.203, 10.221, -11.203], [-4.362, 10.495, -11.093], [-6.252, 7.639, -11.122], [-1.012, 7.973, -10.932], [-0.002, 5.691, -10.739], [-5.398, 5.79, -10.619], [1.104, 3.532, -10.533], [-6.142, 9.524, -10.401], [-0.549, 1.265, -9.655], [-2.954, 5.637, -9.462], [-7.621, 10.596, -9.295], [-2.322, 8.441, -9.235], [-0.572, 3.986, -9.119], [-6.883, 12.355, -9.044], [-7.626, 7.654, -9.02], [0.004, 7.168, -8.694], [-4.807, 8.082, -8.841], [-8.01, 10.062, -7.352], [-4.783, 10.225, -7.226], [3.13, 4.397, -7.314], [-0.089, 4.523, -7.224], [-4.773, 5.806, -7.218], [-3.096, 9.139, -7.225], [-3.202, 4.645, -7.184], [1.56, 5.601, -7.172], [-6.389, 8.993, -7.184], [-1.609, 5.717, -7.09], [-4.789, 11.315, -5.579], [-6.403, 7.941, -5.574], [-1.592, 6.853, -5.55], [-3.196, 3.43, -5.628], [-4.785, 6.849, -5.572], [-3.172, 7.966, -5.623], [1.57, 2.214, -5.672], [-6.428, 12.411, -5.649], [-1.61, 2.25, -5.602], [-0.013, 3.361, -5.648], [-6.409, 9.064, -4.006], [-4.807, 10.197, -4.006], [-3.205, 4.532, -4.006], [-1.602, 5.665, -4.006], [-3.205, 9.064, -4.006], [-4.807, 5.665, -4.006], [0.0, 0.0, -4.006], [-8.012, 10.197, -4.006], [0.0, 4.532, -4.006], [1.602, 5.665, -4.006], [-4.807, 11.33, -2.403], [-6.409, 7.931, -2.403], [-1.602, 6.798, -2.403], [-3.205, 3.399, -2.403], [-4.807, 6.798, -2.403], [-3.205, 7.931, -2.403], [1.602, 2.266, -2.403], [-6.409, 12.463, -2.403], [-1.602, 2.266, -2.403], [0.0, 3.399, -2.403], [-6.409, 9.064, -0.801], [-4.807, 10.197, -0.801], [-3.205, 4.532, -0.801], [-1.602, 5.665, -0.801], [-3.205, 9.064, -0.801], [-4.807, 5.665, -0.801], [0.0, 0.0, -0.801], [-8.012, 10.197, -0.801], [0.0, 4.532, -0.801], [1.602, 5.665, -0.801], [-4.807, 11.33, 0.801], [-6.409, 7.931, 0.801], [-1.602, 6.798, 0.801], [-3.205, 3.399, 0.801], [-4.807, 6.798, 0.801], [-3.205, 7.931, 0.801], [1.602, 2.266, 0.801], [-6.409, 12.463, 0.801], [-1.602, 2.266, 0.801], [0.0, 3.399, 0.801], [-6.409, 9.064, 2.403], [-4.807, 10.197, 2.403], [-3.205, 4.532, 2.403], [-1.602, 5.665, 2.403], [-3.205, 9.064, 2.403], [-4.807, 5.665, 2.403], [0.0, 0.0, 2.403], [-8.012, 10.197, 2.403], [0.0, 4.532, 2.403], [1.602, 5.665, 2.403], [-4.807, 11.33, 4.006], [-6.409, 7.931, 4.006], [-1.602, 6.798, 4.006], [-3.205, 3.399, 4.006], [-4.807, 6.798, 4.006], [-3.205, 7.931, 4.006], [1.602, 2.266, 4.006], [-6.409, 12.463, 4.006], [-1.602, 2.266, 4.006], [0.0, 3.399, 4.006], [-6.415, 9.057, 5.582], [-4.814, 10.189, 5.602], [-3.191, 4.541, 5.626], [-1.592, 5.682, 5.604], [-3.209, 9.069, 5.6], [-4.801, 5.661, 5.622], [0.004, 0.005, 5.62], [-8.008, 10.204, 5.623], [-0.002, 4.539, 5.594], [1.601, 5.672, 5.622], [-1.581, 6.847, 7.17], [0.007, 3.407, 7.19], [-3.194, 7.925, 7.19], [1.605, 2.292, 7.216], [-4.804, 11.333, 7.181], [-1.599, 2.286, 7.223], [-6.421, 7.924, 7.176], [-6.403, 12.463, 7.236], [-4.803, 6.814, 7.21], [-3.201, 3.444, 7.271], [-6.448, 9.114, 8.644], [-0.021, 4.6, 8.718], [-1.578, 5.765, 8.763], [-7.982, 10.239, 8.837], [-3.194, 9.031, 8.782], [1.626, 5.659, 8.833], [-6.352, 13.595, 8.849], [-4.858, 5.726, 8.871], [-4.828, 10.173, 8.786], [-3.131, 4.578, 8.93], [-5.585, 8.252, 10.606], [-0.264, 3.631, 10.392], [-2.604, 3.71, 10.402], [-1.654, 2.246, 10.436], [-6.026, 12.682, 10.63], [-2.93, 8.065, 10.548], [-0.991, 6.457, 11.305], [-8.441, 10.738, 11.453], [-4.084, 5.2, 11.401], [-4.03, 10.589, 11.284], [1.487, 4.789, 11.973], [-6.085, 9.772, 12.588], [-1.641, 3.429, 12.692], [-3.666, 8.0, 13.06], [-5.785, 12.459, 13.217], [-1.002, 7.99, 13.691], [-5.362, 5.765, 13.66], [-0.032, 5.737, 13.806], [-6.369, 7.942, 13.782], [-7.518, 10.28, 14.073], [1.044, 3.381, 13.985], [-2.69, 5.63, 14.515], [-0.528, 1.212, 14.687], [-4.656, 10.257, 14.807], [-5.002, 7.206, 16.11], [-7.149, 11.786, 16.269], [0.267, 7.218, 16.112], [-2.308, 8.634, 16.025], [-7.662, 8.674, 16.221], [-0.197, 4.189, 16.081], [-4.685, 10.249, 17.726], [-0.458, 1.161, 17.674], [-2.582, 5.682, 17.576], [-5.18, 5.687, 18.389], [-7.361, 10.243, 18.497], [0.134, 5.681, 18.337], [-6.242, 8.04, 18.379], [1.149, 3.432, 18.433], [-0.927, 7.992, 18.355], [-3.556, 8.021, 19.159], [-5.772, 12.562, 19.263], [-1.432, 3.425, 19.21]]}}, {"contact_face": "(301)", "contact_strains_percent": [6.6, -0.9], "area_angstrom2": 58.1, "formula": "B52Ni13P57Zr28", "electron_barrier_eV": 1.28, "hole_barrier_eV": 0.67, "interface_energy_J_per_m2": 0.2, "k_mesh": [4, 4, 1], "largest_force_eV_per_angstrom": 0.111, "relaxation_settled": true, "thickest_mixed_layer_angstrom": 2.1, "contact_atoms": 41, "contact_atoms_over_3.6_angstrom_from_the_semiconductors": 18, "structure_from_the_learned_potential": {"lattice_angstrom": [[-6.409, 0.0, 0.0], [-3.205, -9.064, 0.0], [1.396, -0.245, 35.734]], "species": ["Zr", "Zr", "Ni", "Zr", "Zr", "Ni", "Zr", "Zr", "P", "Ni", "B", "P", "Zr", "Zr", "P", "P", "P", "B", "B", "B", "P", "B", "B", "P", "B", "P", "P", "B", "B", "P", "P", "P", "B", "B", "P", "B", "B", "P", "B", "P", "B", "P", "B", "P", "B", "P", "B", "P", "B", "P", "B", "P", "B", "P", "B", "P", "B", "P", "B", "P", "B", "P", "B", "P", "B", "P", "B", "P", "B", "P", "B", "P", "B", "P", "B", "P", "B", "P", "B", "P", "B", "P", "B", "P", "B", "P", "B", "P", "B", "P", "B", "P", "B", "P", "B", "P", "B", "P", "B", "P", "B", "B", "P", "B", "P", "P", "B", "P", "P", "P", "P", "B", "B", "B", "B", "P", "Ni", "P", "Zr", "P", "P", "Zr", "Zr", "Zr", "P", "Ni", "Zr", "Zr", "Ni", "Zr", "Zr", "Ni", "Zr", "Zr", "Ni", "Zr", "Zr", "Ni", "Zr", "Zr", "Ni", "Zr", "Zr", "Ni", "Zr", "Zr", "Ni", "Zr", "Zr", "Ni"], "cartesian_positions_angstrom": [[-6.827, -8.004, -15.282], [-2.341, -1.785, -14.904], [-4.56, -5.976, -14.263], [-5.622, -1.269, -13.976], [-6.503, -4.393, -13.145], [-4.686, -8.428, -13.621], [-8.831, -7.088, -13.123], [-3.381, -3.801, -12.738], [-6.227, -7.004, -12.962], [-1.2, -2.227, -12.325], [-5.231, -2.441, -12.047], [-0.77, -0.193, -11.802], [-3.514, -0.356, -11.726], [-4.632, -6.49, -11.029], [-1.568, -3.493, -10.546], [-8.288, -7.623, -10.489], [-4.909, -3.413, -10.43], [-3.24, -4.516, -10.392], [-6.394, -4.652, -10.43], [-3.244, -8.85, -10.146], [-3.201, -1.092, -8.993], [-1.621, -2.265, -8.883], [-4.8, -2.222, -8.828], [-6.442, -1.121, -8.784], [-7.998, -6.75, -8.78], [-6.374, -5.716, -8.821], [-3.193, -5.622, -8.767], [-4.756, -6.804, -8.697], [-3.201, -0.014, -7.288], [-1.596, -3.382, -7.248], [-4.81, -3.364, -7.217], [-8.008, -7.945, -7.228], [-6.405, -0.018, -7.17], [-6.391, -4.511, -7.212], [-4.797, -7.954, -7.197], [-3.213, -4.478, -7.178], [-8.006, -6.8, -5.619], [-6.401, -1.137, -5.588], [-4.81, -6.803, -5.598], [-3.201, -1.128, -5.641], [-4.802, -2.257, -5.604], [-6.406, -5.66, -5.616], [-1.597, -2.263, -5.618], [-3.205, -5.662, -5.61], [-6.409, -4.532, -4.006], [-8.012, -7.931, -4.006], [-3.205, -4.532, -4.006], [-4.807, -7.931, -4.006], [-3.205, 0.0, -4.006], [-4.807, -3.399, -4.006], [0.0, 0.0, -4.006], [-1.602, -3.399, -4.006], [-4.807, -2.266, -2.403], [-6.409, -5.665, -2.403], [-1.602, -2.266, -2.403], [-3.205, -5.665, -2.403], [-4.807, -6.798, -2.403], [-3.205, -1.133, -2.403], [-8.012, -6.798, -2.403], [-6.409, -1.133, -2.403], [-3.205, 0.0, -0.801], [-4.807, -3.399, -0.801], [0.0, 0.0, -0.801], [-1.602, -3.399, -0.801], [-3.205, -4.532, -0.801], [-4.807, -7.931, -0.801], [-6.409, -4.532, -0.801], [-8.012, -7.931, -0.801], [-4.807, -6.798, 0.801], [-3.205, -1.133, 0.801], [-8.012, -6.798, 0.801], [-6.409, -1.133, 0.801], [-1.602, -2.266, 0.801], [-3.205, -5.665, 0.801], [-4.807, -2.266, 0.801], [-6.409, -5.665, 0.801], [-3.205, -4.532, 2.403], [-4.807, -7.931, 2.403], [-6.409, -4.532, 2.403], [-8.012, -7.931, 2.403], [0.0, 0.0, 2.403], [-1.602, -3.399, 2.403], [-3.205, 0.0, 2.403], [-4.807, -3.399, 2.403], [-1.602, -2.266, 4.006], [-3.205, -5.665, 4.006], [-4.807, -2.266, 4.006], [-6.409, -5.665, 4.006], [-8.012, -6.798, 4.006], [-6.409, -1.133, 4.006], [-4.807, -6.798, 4.006], [-3.205, -1.133, 4.006], [-0.008, 0.0, 5.606], [-1.609, -3.412, 5.614], [-3.211, 0.003, 5.622], [-4.798, -3.403, 5.601], [-6.401, -4.531, 5.62], [-8.018, -7.925, 5.587], [-3.209, -4.545, 5.622], [-4.814, -7.925, 5.631], [-4.818, -2.251, 7.168], [-8.006, -6.76, 7.156], [-6.428, -1.182, 7.179], [-1.616, -2.287, 7.213], [-3.191, -1.135, 7.252], [-6.415, -5.654, 7.238], [-4.805, -6.8, 7.266], [-3.213, -5.664, 7.268], [-7.986, -8.004, 8.592], [-4.876, -3.393, 8.808], [-4.74, -8.034, 8.828], [-6.337, -0.074, 8.738], [-3.285, -4.472, 8.815], [-6.508, -4.527, 8.854], [-3.189, -0.055, 8.884], [-1.688, -3.339, 8.898], [-4.506, -4.861, 10.551], [-6.775, -5.598, 10.524], [-3.52, -2.136, 10.693], [-5.988, -0.88, 10.532], [-4.022, -7.019, 10.707], [-7.406, -8.115, 11.002], [-6.74, -3.142, 11.424], [-2.399, -5.451, 12.213], [-4.499, -3.799, 12.66], [-2.913, -0.486, 12.808], [-3.791, -8.746, 12.693], [-5.508, -6.18, 12.755], [-2.468, -2.938, 13.063], [-4.97, -1.692, 14.06], [-7.419, -7.835, 14.205], [-3.149, -6.577, 14.448], [-7.046, -4.419, 14.764], [-1.817, -1.489, 15.094], [-9.372, -8.916, 15.502], [-5.091, -7.144, 15.952], [-3.867, -4.24, 15.386], [-6.035, -2.401, 16.369], [-3.981, -0.513, 17.092], [-8.324, -6.509, 16.916], [-6.071, -4.838, 17.273], [-1.939, -3.339, 17.816], [-0.826, -0.339, 17.877], [-6.245, -7.187, 18.266], [-4.044, -5.793, 18.918], [-5.204, -2.872, 18.857], [-3.05, -1.483, 19.389], [-8.488, -8.372, 19.751], [-7.305, -5.331, 19.986], [-3.14, -3.831, 20.474]]}, "structure_relaxed_in_r2scan": {"lattice_angstrom": [[-6.409, 0.0, 0.0], [-3.205, -9.064, 0.0], [1.263, -0.448, 35.637]], "species": ["Zr", "Zr", "Ni", "Zr", "Zr", "Ni", "Zr", "Zr", "P", "Ni", "B", "P", "Zr", "Zr", "P", "P", "P", "B", "B", "B", "P", "B", "B", "P", "B", "P", "P", "B", "B", "P", "P", "P", "B", "B", "P", "B", "B", "P", "B", "P", "B", "P", "B", "P", "B", "P", "B", "P", "B", "P", "B", "P", "B", "P", "B", "P", "B", "P", "B", "P", "B", "P", "B", "P", "B", "P", "B", "P", "B", "P", "B", "P", "B", "P", "B", "P", "B", "P", "B", "P", "B", "P", "B", "P", "B", "P", "B", "P", "B", "P", "B", "P", "B", "P", "B", "P", "B", "P", "B", "P", "B", "B", "P", "B", "P", "P", "B", "P", "P", "P", "P", "B", "B", "B", "B", "P", "Ni", "P", "Zr", "P", "P", "Zr", "Zr", "Zr", "P", "Ni", "Zr", "Zr", "Ni", "Zr", "Zr", "Ni", "Zr", "Zr", "Ni", "Zr", "Zr", "Ni", "Zr", "Zr", "Ni", "Zr", "Zr", "Ni", "Zr", "Zr", "Ni", "Zr", "Zr", "Ni"], "cartesian_positions_angstrom": [[-6.77, -7.872, -15.337], [-2.257, -1.644, -14.815], [-4.526, -5.805, -14.233], [-5.635, -1.146, -13.905], [-6.493, -4.278, -13.266], [-4.547, -8.182, -13.598], [-8.832, -6.834, -13.042], [-3.355, -3.681, -12.698], [-6.231, -6.902, -13.057], [-1.127, -2.211, -12.242], [-5.247, -2.403, -12.018], [-1.022, -0.119, -11.752], [-3.541, -0.278, -11.752], [-4.779, -6.38, -11.027], [-1.548, -3.516, -10.511], [-8.301, -7.649, -10.489], [-4.904, -3.411, -10.405], [-3.207, -4.568, -10.412], [-6.389, -4.651, -10.407], [-3.212, -8.932, -10.218], [-3.206, -1.112, -8.997], [-1.623, -2.295, -8.886], [-4.797, -2.244, -8.812], [-6.442, -1.146, -8.802], [-8.022, -6.773, -8.775], [-6.399, -5.722, -8.785], [-3.201, -5.64, -8.765], [-4.776, -6.806, -8.699], [-3.206, -0.029, -7.294], [-1.604, -3.389, -7.244], [-4.815, -3.375, -7.209], [-8.016, -7.958, -7.229], [-6.414, -0.028, -7.188], [-6.403, -4.521, -7.206], [-4.804, -7.967, -7.206], [-3.22, -4.494, -7.184], [-8.011, -6.811, -5.621], [-6.41, -1.139, -5.594], [-4.812, -6.812, -5.606], [-3.205, -1.129, -5.64], [-4.808, -2.261, -5.602], [-6.41, -5.671, -5.613], [-1.602, -2.267, -5.617], [-3.209, -5.671, -5.611], [-6.409, -4.532, -4.006], [-8.012, -7.931, -4.006], [-3.205, -4.532, -4.006], [-4.807, -7.931, -4.006], [-3.205, 0.0, -4.006], [-4.807, -3.399, -4.006], [0.0, 0.0, -4.006], [-1.602, -3.399, -4.006], [-4.807, -2.266, -2.403], [-6.409, -5.665, -2.403], [-1.602, -2.266, -2.403], [-3.205, -5.665, -2.403], [-4.807, -6.798, -2.403], [-3.205, -1.133, -2.403], [-8.012, -6.798, -2.403], [-6.409, -1.133, -2.403], [-3.205, 0.0, -0.801], [-4.807, -3.399, -0.801], [0.0, 0.0, -0.801], [-1.602, -3.399, -0.801], [-3.205, -4.532, -0.801], [-4.807, -7.931, -0.801], [-6.409, -4.532, -0.801], [-8.012, -7.931, -0.801], [-4.807, -6.798, 0.801], [-3.205, -1.133, 0.801], [-8.012, -6.798, 0.801], [-6.409, -1.133, 0.801], [-1.602, -2.266, 0.801], [-3.205, -5.665, 0.801], [-4.807, -2.266, 0.801], [-6.409, -5.665, 0.801], [-3.205, -4.532, 2.403], [-4.807, -7.931, 2.403], [-6.409, -4.532, 2.403], [-8.012, -7.931, 2.403], [0.0, 0.0, 2.403], [-1.602, -3.399, 2.403], [-3.205, 0.0, 2.403], [-4.807, -3.399, 2.403], [-1.602, -2.266, 4.006], [-3.205, -5.665, 4.006], [-4.807, -2.266, 4.006], [-6.409, -5.665, 4.006], [-8.012, -6.798, 4.006], [-6.409, -1.133, 4.006], [-4.807, -6.798, 4.006], [-3.205, -1.133, 4.006], [-0.004, 0.001, 5.604], [-1.612, -3.411, 5.617], [-3.206, -0.002, 5.625], [-4.797, -3.404, 5.606], [-6.404, -4.53, 5.617], [-8.01, -7.926, 5.591], [-3.21, -4.544, 5.62], [-4.813, -7.927, 5.628], [-4.805, -2.246, 7.178], [-8.006, -6.765, 7.16], [-6.425, -1.181, 7.173], [-1.622, -2.281, 7.209], [-3.192, -1.122, 7.261], [-6.416, -5.648, 7.236], [-4.805, -6.797, 7.265], [-3.208, -5.67, 7.256], [-8.0, -7.99, 8.615], [-4.835, -3.384, 8.818], [-4.735, -8.017, 8.826], [-6.359, -0.073, 8.72], [-3.261, -4.491, 8.801], [-6.495, -4.502, 8.836], [-3.205, -0.042, 8.906], [-1.698, -3.32, 8.89], [-4.463, -4.826, 10.539], [-6.734, -5.56, 10.517], [-3.512, -1.983, 10.73], [-6.013, -0.844, 10.51], [-3.92, -6.953, 10.697], [-7.494, -7.993, 11.056], [-6.746, -3.114, 11.427], [-2.352, -5.339, 12.225], [-4.467, -3.726, 12.648], [-2.941, -0.382, 12.843], [-3.798, -8.706, 12.669], [-5.461, -6.125, 12.77], [-2.404, -2.848, 13.066], [-4.916, -1.624, 14.089], [-7.376, -7.763, 14.266], [-3.134, -6.594, 14.357], [-7.018, -4.389, 14.792], [-1.779, -1.41, 15.074], [-9.35, -8.903, 15.484], [-5.033, -7.068, 15.977], [-3.845, -4.224, 15.385], [-5.989, -2.39, 16.347], [-3.934, -0.518, 17.131], [-8.351, -6.491, 16.879], [-6.059, -4.817, 17.258], [-1.94, -3.315, 17.784], [-0.792, -0.365, 17.836], [-6.284, -7.162, 18.207], [-4.024, -5.845, 18.854], [-5.22, -2.944, 18.859], [-3.094, -1.557, 19.396], [-8.522, -8.395, 19.703], [-7.369, -5.374, 19.925], [-3.165, -3.878, 20.411]]}}], "notes_on_the_results": {"notes": ["in cells 1, 2 and 3 the two interfaces together are rich in the semiconductor's anions, as the search could choose among a face's endings and add atoms; a real contact with fewer to draw on could have another barrier", "in all of its cells the two crystals have mixed, so the interface isn't abrupt: the barrier there is that of the mixed layer found, and not of the contact's own crystal and face, and the interface energy includes the heat of that reaction, as far as this thin cell and short search let it go", "the search could add or remove atoms at the chemical potentials given, as if from a reservoir, and the interface energy includes what that gained; had the two crystals been their only source, with pure elements left over, the same cells would give 0.45 J/m², or less if those elements reacted in turn"]}, "run_times": ["structure search with the learned potential PET-MAD, 4 runs (150 to 189 atoms): 641 to 1,534 s each on 16 vCPUs (AMD EPYC).", "r²SCAN relaxation in our DFT code, 3 runs (150 to 189 atoms): 100 to 325 s each on 16 vCPUs (AMD EPYC).", "r²SCAN single point in our DFT code (189 atoms): 914 s on 16 vCPUs (AMD EPYC).", "r²SCAN single point in our DFT code, 2 runs (150 to 178 atoms): 230 to 240 s each on 16 vCPUs (AMD EPYC)."]}